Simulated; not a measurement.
{"formula": "Ag4CdSi2S7", "space_group": "Cc", "property": "piezoelectric response", "method": {"name": "r²SCAN, from the Berry phases and stresses of strained cells, the Born charges and the vibrations at Γ, at 0 K", "program": "dft", "known_error": "In our tests of r²SCAN on three crystals like wurtzite, d₃₃ was 2 to 20% from the measured one, and a soft crystal's coefficients, or those whose electrons' and atoms' parts largely cancel, can be much further off."}, "notes": ["The coefficients are the independent ones of one domain, in Voigt's notation, with x along a and y in the plane of a and b. e is for a held strain, and d for a free crystal. Both change sign in the inverted crystal.", "The remaining notes are on the crystal's structure and ground state.", "r²SCAN puts Cu's and Ag's filled d levels too high, so such a compound's gap is typically 0.6 to 1.1 eV too narrow, and can close."], "structure": {"cell": {"a": 17.219, "b": 6.712, "c": 10.566, "beta": 93.35}, "sites": [["Ag", "4a", 0, 0.1034, 0], ["Ag", "4a", 0.0675, 0.2875, 0.3618], ["Ag", "4a", 0.219, 0.3033, 0.077], ["Ag", "4a", 0.2705, 0.1688, 0.46], ["Cd", "4a", 0.426, 0.1659, 0.1719], ["Si", "4a", 0.1362, 0.1856, 0.7157], ["Si", "4a", 0.3457, 0.3276, 0.7883], ["S", "4a", 0.0475, 0.3237, 0.8185], ["S", "4a", 0.1088, 0.1121, 0.1717], ["S", "4a", 0.1591, 0.3472, 0.5535], ["S", "4a", 0.2416, 0.1769, 0.8528], ["S", "4a", 0.3173, 0.3661, 0.2633], ["S", "4a", 0.3861, 0.1952, 0.6218], ["S", "4a", 0.4312, 0.2795, 0.9381]], "relaxed_in": "r²SCAN", "starting_structure": "a guess, made by putting other elements into another crystal's structure, and relaxing or resizing it with learned potentials"}, "values": {"largest_longitudinal_e_C_per_m2": 0.39, "largest_longitudinal_d_pC_per_N": 11.2, "largest_shear_d_pC_per_N": 20.3, "size_of_hydrostatic_d_pC_per_N": 2.6, "largest_longitudinal_g_mV_m_per_N": 124, "largest_thickness_coupling_k2_percent": 2.4, "largest_shear_thickness_coupling_k2_percent": 8.5, "largest_clamped_film_e31f_C_per_m2": 0.48, "largest_harvesting_figure_GPa": 2.7, "e_C_per_m2": {"e11": -0.02, "e12": -0.19, "e13": 0.24, "e15": 0.16, "e24": -0.16, "e26": -0.16, "e31": 0.16, "e32": -0.2, "e33": -0.23, "e35": 0.3}, "d_pC_per_N": {"d11": -1.9, "d12": -5.6, "d13": 6.4, "d15": 5.9, "d24": -11.1, "d26": -11.8, "d31": 6.0, "d32": -1.6, "d33": -6.8, "d35": 16.5}, "elastic_constants_GPa": {"C11": 74.8, "C12": 36.9, "C13": 47.5, "C22": 65.2, "C23": 41.3, "C33": 82.7, "C44": 14.0, "C55": 18.8, "C66": 13.4, "C15": 5.3, "C25": -2.5, "C35": 7.0, "C46": 0.4}}, "ground_state": {"method": "r²SCAN", "program": "dft", "energy_above_hull_meV_per_atom": 5, "magnetic_order": "none"}, "notes_on_the_results": {"notes": ["The longitudinal e is largest in size along (x, y, z) = (−0.35, 0.00, 0.94), at −0.39 C/m². Of that, +0.23 comes from the electrons with the atoms held, and −0.62 from the atoms' shifts.", "A plate's most nearly longitudinal thickness vibration has a coupling k² of up to 2.4%, with the plate's normal along (x, y, z) = (−0.39, 0.00, 0.92). Along it, the static permittivity with the cell held is 9.5, and the stiffness against stretching is 73 GPa. A shear thickness vibration's k² is up to 8.5%, with the normal along (x, y, z) = (0.21, 0.00, 0.98). Its motion is along (x, y, z) = (0.95, 0.00, −0.30), with an e of 0.36 C/m² in size and a stiffness at zero field of 17.0 GPa. The static permittivity along that normal is 9.5.", "In a film that its substrate holds in the plane, the transverse coefficient e₃₁,f, which is the charge on its faces for a stretch in the plane, is up to 0.48 C/m² in size, with the film's normal along (x, y, z) = (−0.37, 0.00, 0.93). With that normal, e₃₁,f is +0.48 C/m² for a stretch along (x, y, z) = (0.93, 0.00, 0.37), against +0.11 for one across that. Of the +0.48, −0.49 comes from the electrons with the atoms held, and +0.97 from the atoms' shifts. The harvesting figure e₃₁,f²/ε is up to 2.7 GPa, with the normal along (x, y, z) = (−0.37, 0.00, 0.93), where the film's relative permittivity is 9.7.", "In size, the largest longitudinal d is 11.2 pC/N, along (x, y, z) = (−0.35, 0.00, 0.94). The largest voltage coefficient g of a plate with electrodes on its faces, which is d over the free crystal's permittivity, both along its normal, is 124 mV m/N, along (x, y, z) = (−0.35, 0.00, 0.94). The largest shear coefficient of any cut is 20.3 pC/N in size, with the field along (x, y, z) = (0.23, 0.00, 0.97), and the shear in a plane that contains the field. The hydrostatic coefficient, which is the polarisation that an equal pressure on all sides gives, is 2.6 pC/N in size."]}, "run_times": {"this_property": ["r²SCAN DFPT Γ-point phonons, permittivity and Born charges with their ground state (28 atoms, 24 k-points, further k-points of its own for the field's response): 5.5 min on 16 vCPUs (AMD EPYC).", "r²SCAN single point with Berry-phase polarisation, 9 runs (28 atoms, 48 k-points): 20 to 53 s each on 16 vCPUs (Intel Xeon), summing to 5.2 min.", "Together these used 2.9 vCPU-hours."]}}